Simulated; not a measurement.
{"formula": "SrFeN3", "space_group": "Cmcm", "property": "infrared spectrum", "method": {"name": "r²SCAN+U (U = 2.5 eV on Fe), from the harmonic vibrations at Γ and the Born charges, with those charges from Berry phases, and with the electronic permittivity in HSE06", "program": "dft", "known_error": "In our tests of r²SCAN on 200 measured infrared and Raman lines of 41 crystals, half of the frequencies were within 1.6% and nine in ten within 7%, soft ones worst, but no intensity was compared with a measurement; none of those tests was on a magnet or was in r²SCAN+U."}, "notes": ["By symmetry, the optical modes are 4Ag + 4B1g + B2g + 3B3g, seen in Raman spectra alone; 4B1u + 5B2u + 4B3u, seen in infrared spectra alone; and 2Au, seen in neither.", "Only a few kinds of bond are examined in naming a mode's motion, so it may also stretch others.", "The lines are at their harmonic, transverse frequencies, and a negative one is imaginary. Stability away from Γ wasn't calculated. Intensities are areas, averaged over directions and for a mole of the formula as it's written. A relative one has the largest as 100, and is null where symmetry forbids the line. Brackets give the direction of the field that is absorbed. Only the main shares of the kinetic energy are given.", "The remaining notes are on the crystal's structure and ground state.", "r²SCAN can choose the wrong magnetic order, or give one to a crystal that really has none."], "caution": "The crystal's structure or ground state is in some doubt; see the notes after the results.", "values": {"infrared_active_lines": 13, "strongest_line_cm-1": null, "as_calculated_for_the_unstable_structure": {"strongest_line_cm-1": 760, "its_intensity_km_per_mol": 1490, "total_intensity_km_per_mol": 4672, "highest_polar_longitudinal_frequency_cm-1": 1606, "lines": [{"frequency_cm-1": -124, "symmetry": "Au", "relative_intensity": null, "raman_active": false, "kinetic_energy": "N 100%"}, {"frequency_cm-1": -84, "symmetry": "B3u (∥ a)", "relative_intensity": 60, "raman_active": false, "kinetic_energy": "N 92%"}, {"frequency_cm-1": -53, "symmetry": "B1u (∥ c)", "relative_intensity": 0, "raman_active": false, "kinetic_energy": "N 96%"}, {"frequency_cm-1": 33, "symmetry": "B1g", "relative_intensity": null, "raman_active": true, "kinetic_energy": "Sr 73%, N 15%"}, {"frequency_cm-1": 80, "symmetry": "B1u (∥ c)", "relative_intensity": 14, "raman_active": false, "kinetic_energy": "Sr 48%, N 34%, Fe 18%"}, {"frequency_cm-1": 84, "symmetry": "B3g", "relative_intensity": null, "raman_active": true, "kinetic_energy": "Sr 97%"}, {"frequency_cm-1": 123, "symmetry": "B3u (∥ a)", "relative_intensity": 0, "raman_active": false, "kinetic_energy": "Sr 45%, Fe 29%, N 27%"}, {"frequency_cm-1": 125, "symmetry": "Ag", "relative_intensity": null, "raman_active": true, "kinetic_energy": "Sr 91%"}, {"frequency_cm-1": 128, "symmetry": "B1g", "relative_intensity": null, "raman_active": true, "kinetic_energy": "Fe 45%, N 31%, Sr 25%"}, {"frequency_cm-1": 173, "symmetry": "B2u (∥ b)", "relative_intensity": 9, "raman_active": false, "kinetic_energy": "Sr 53%, Fe 28%, N 19%"}, {"frequency_cm-1": 199, "symmetry": "B3g", "relative_intensity": null, "raman_active": true, "kinetic_energy": "N 93%", "motion": "shifts N₂ groups"}, {"frequency_cm-1": 223, "symmetry": "Au", "relative_intensity": null, "raman_active": false, "kinetic_energy": "N 100%", "motion": "turns N₂ groups"}, {"frequency_cm-1": 227, "symmetry": "B1u (∥ c)", "relative_intensity": 12, "raman_active": false, "kinetic_energy": "N 56%, Fe 43%"}, {"frequency_cm-1": 229, "symmetry": "B2g", "relative_intensity": null, "raman_active": true, "kinetic_energy": "N 100%", "motion": "turns N₂ groups"}, {"frequency_cm-1": 231, "symmetry": "B1g", "relative_intensity": null, "raman_active": true, "kinetic_energy": "N 92%", "motion": "turns N₂ groups"}, {"frequency_cm-1": 274, "symmetry": "Ag", "relative_intensity": null, "raman_active": true, "kinetic_energy": "Fe 47%, N 44%"}, {"frequency_cm-1": 307, "symmetry": "B3u (∥ a)", "relative_intensity": 13, "raman_active": false, "kinetic_energy": "N 96%"}, {"frequency_cm-1": 318, "symmetry": "B3g", "relative_intensity": null, "raman_active": true, "kinetic_energy": "Fe 92%"}, {"frequency_cm-1": 382, "symmetry": "B2u (∥ b)", "relative_intensity": 19, "raman_active": false, "kinetic_energy": "N 69%, Fe 31%"}, {"frequency_cm-1": 403, "symmetry": "B2u (∥ b)", "relative_intensity": 3, "raman_active": false, "kinetic_energy": "N 95%"}, {"frequency_cm-1": 426, "symmetry": "Ag", "relative_intensity": null, "raman_active": true, "kinetic_energy": "N 53%, Fe 47%", "motion": "stretches Fe–N"}, {"frequency_cm-1": 454, "symmetry": "B1g", "relative_intensity": null, "raman_active": true, "kinetic_energy": "N 62%, Fe 38%", "motion": "shifts N₂ groups"}, {"frequency_cm-1": 455, "symmetry": "B3u (∥ a)", "relative_intensity": 25, "raman_active": false, "kinetic_energy": "N 62%, Fe 38%", "motion": "shifts N₂ groups"}, {"frequency_cm-1": 760, "symmetry": "B1u (∥ c)", "relative_intensity": 100, "raman_active": false, "kinetic_energy": "N 91%", "motion": "stretches Fe–N"}, {"frequency_cm-1": 864, "symmetry": "B2u (∥ b)", "relative_intensity": 18, "raman_active": false, "kinetic_energy": "N 94%", "motion": "stretches Fe–N"}, {"frequency_cm-1": 1582, "symmetry": "B2u (∥ b)", "relative_intensity": 39, "raman_active": false, "kinetic_energy": "N 100%", "motion": "stretches N–N"}, {"frequency_cm-1": 1627, "symmetry": "Ag", "relative_intensity": null, "raman_active": true, "kinetic_energy": "N 100%", "motion": "stretches N–N"}]}}, "structure": {"cell": {"a": 4.071, "b": 11.979, "c": 5.662}, "sites": [["Sr", "4c", 0, 0.3828, 0.25], ["Fe", "4c", 0, 0.0933, 0.25], ["N", "4a", 0, 0, 0], ["N", "8g", 0.1509, 0.6917, 0.25]], "relaxed_in": "r²SCAN", "starting_structure": "a calculated one from the Alexandria database"}, "ground_state": {"method": "r²SCAN", "program": "dft", "energy_above_hull_meV_per_atom": 0, "magnetic_order": "antiferromagnetic"}, "notes_on_the_results": {"notes": ["In r²SCAN the gap is under 0.3 eV, so the crystal was relaxed again in r²SCAN+U, with a U of 2.5 eV on Fe. These results are for that crystal, and the structure that is given is the one from which it began. The new cell is 3.7% larger, and its gap on the k-mesh is 0.79 eV. In our tests HSE06's electronic permittivity was 5% below the measured one in MnO, and 7 to 25% below PBEsol+U's in four oxides.", "No line or strength counts as a value, since the structure is unstable.", "The Born charges, as means over directions and each element's atoms, are 2.55 for Sr, 2.45 for Fe and −1.66 for N. A line's dipole needn't follow from the mean Born charges, since their principal values run from 1.90 to 3.42 for Fe and from −4.90 to −0.78 for N.", "An imaginary frequency means that in r²SCAN+U the crystal would distort along that vibration. Moving the atoms along the vibration at 124i cm⁻¹ would lower the space group to C222_1.", "The remaining notes are on the crystal's structure and ground state.", "Calculated moments can open a gap as narrow as this crystal's in one that is really a metal, as r²SCAN's do in TaSe₂, though a real gap may also be wider."]}, "run_times": {"this_property": ["r²SCAN+U single point, 2 runs (10 atoms, spin-polarised): 24 s (72 k-points) and 31 s (270 k-points) on 4 vCPUs (AMD EPYC).", "r²SCAN+U single point (10 atoms, 384 k-points, spin-polarised): 13 s on 16 vCPUs (AMD EPYC).", "r²SCAN+U relaxation (10 atoms, 144 k-points, spin-polarised, 7 steps): 15 s on 16 vCPUs (AMD EPYC).", "r²SCAN+U single point with band energies, 2 runs (10 atoms, 270 k-points, spin-polarised): 12 s (bands at 43 k-points) and 18 s (bands at 192 k-points) on 16 vCPUs.", "r²SCAN+U finite-difference Γ-point phonons with their ground state (10 atoms, 160 k-points, spin-polarised): 3.2 min on 16 vCPUs (AMD EPYC).", "r²SCAN+U single point with Berry-phase polarisation, 13 runs (10 atoms, 567 k-points, spin-polarised): 14 to 44 s each on 16 vCPUs (AMD EPYC), summing to 5.7 min.", "HSE06 single point (10 atoms, 72 k-points, spin-polarised): 37 s on 16 vCPUs (AMD EPYC).", "HSE06 DFPT permittivity and Born charges with their ground state (10 atoms, 72 k-points, further k-points of its own for the field's response, spin-polarised): 4.7 min on 32 vCPUs (AMD EPYC).", "Together these used 5.4 vCPU-hours."]}}